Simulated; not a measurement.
{"material": "amorphous AlN", "defect": "interstitial K", "method": "These results are calculated by density functional theory, in the hybrid HSE06 unless a key names another functional. The film is modelled by 6 periodic cells, with no surface, which were chosen from 12 for a low energy and a wide gap. First the learned potential PET-MAD-S 1.6 quenched them from the melt at about 100 K/ps, with springs to keep hot anions from pairing. r²SCAN then aged each by keeping whichever of over 100 local disturbances lowered it, and r²SCAN+rVV10 relaxed it to zero stress. Plain r²SCAN then relaxed its atoms once more. Each site is a random hollow of a cell. The film only relaxes about the defect, and isn't melted or annealed with it, so an impurity that was there during growth may be bonded otherwise. The search can move the defect by a bond or more, and to another place at each charge. Our plane-wave PAW DFT code relaxed each charge at fixed volume and spin, first in r²SCAN (500 eV) from distorted starts and from the neighbouring charges' structures, and then in HSE06 (450 eV) from the best of those, at the k-point (¼, ¼, ¼), with Γ too for the band edges. Spin–orbit coupling and zero-point motion are left out. Charged cells have Kumagai and Oba's correction, and vertical levels that of Gake et al., both in our own code, with the film's dielectric constants from perturbation theory in r²SCAN, at Γ in one to three of its cells.", "known_error": "In our tests, mostly on vacancies, H and main-group guests in oxides and nitrides, a site's thermodynamic level in HSE06 moved by 0.05 eV in VASP at the same structures (root mean square), by 0.2 in a cell four times as large, and by 0.2 with 60% more starts, which moved a mean of six sites by 0.1. Most hardly moved, and a few by 1 eV or more. Those starts moved HSE06's vertical levels by 0.4 eV, and formation energies in both HSE06 and r²SCAN by 0.2, apart from two sites in Si₃N₄. Where we compared them, HSE06's gaps of such cells lay from about 1.5 eV under measured ones (SiO₂ and AlN) to about 1 over (Nb₂O₅), so whether a level near an edge is in a real film's gap isn't settled.", "check_against_measurements": "We found no measured level of an identified defect in an amorphous nitride. In HSE06, eleven vertical levels in amorphous oxides were 0.9 eV from measured absorption, photoemission and detrapping energies (root mean square), which misses our bar of 0.6, though an absorption also has the attraction that these leave out. The error in a change was 1.2 eV, against 2.1 for predicting none. HSE06's thermodynamic levels in two silicate glasses failed against redox potentials in melts: under 80% of pairs were in order, and changes were worse than predicting none. A melt compensates each charge and these cells don't, and the errors follow the defect's charge, by about 1 eV for each unit.", "definitions": "A level is the Fermi level at which two relaxed charges are equal in energy, whatever barrier lies between them. A vertical level keeps the atoms of its first charge, and has no attraction between electron and hole. Each method's edges are its own highest filled and lowest empty levels of the same cell with nothing added. They can be tail states, and they and the film's own traps can lie on the miscoordinated atoms that a fast quench leaves. U is the level at which a charge gains an electron less that at which it loses one. It is given only at sites where every carrier is on or beside the defect, and the spin on the K changes in both steps with no bond between anions made or broken, so its mean needn't be the difference of the mean levels. A carrier counts as spread if under about half of it lies in a sphere of 15 atoms' volume. So small a cell can't hold a shallow, hydrogen-like state. A state with no unpaired electron is spin-restricted. Each method has its own state of each charge, which is the lowest that it found, except that one with a spread carrier has to be 0.7 eV lower to count, and one with a carrier trapped elsewhere 0.5 eV. Charges that weren't tried can be lower, as the film itself can trap further carriers. A bond is any contact within 0.45 Å of the covalent radii's sum that no third atom bridges at over 80°. Formation energies have the Fermi level at the method's own valence edge, and exchange atoms with bcc K. They leave out what the glass itself gained, where undoing the defect shows a gain. If the K held all the change, its formal valence would be the charge. An atom's spin or share is that in its Voronoi cell.", "charges_tried": ["+1", "0"], "site": "3 of 6", "place_angstrom": [1.8, 5.94, 7.72], "the_host_cells_atoms_by_number_of_bonds_in_r2scan": {"Al": {"4": 52, "5": 2}, "N": {"3": 3, "4": 48, "5": 3}}, "structure_before_relaxing_made_from_the_r2scan_host": {"lattice_angstrom": [[10.705, 0.008, -0.05], [0.007, 10.596, -0.036], [-0.052, -0.034, 10.426]], "positions_angstrom": {"Al1": [0.18, 5.6, 6.19], "Al2": [9.74, 8.95, 0.03], "Al3": [0.81, 7.41, 4.49], "Al4": [8.64, 6.79, 5.51], "Al5": [7.85, 10.58, 8.71], "Al6": [9.98, 5.23, 3.28], "Al7": [3.62, 3.82, 0.92], "Al8": [7.0, 4.4, 2.62], "Al9": [1.84, 9.58, 0.05], "Al10": [10.07, 8.92, 7.12], "Al11": [5.59, 8.86, 8.34], "Al12": [6.46, 2.64, 7.84], "Al13": [5.96, 7.33, 3.9], "Al14": [3.19, 8.7, 2.7], "Al15": [0.47, 6.68, 9.17], "Al16": [4.3, 9.15, 5.43], "Al17": [2.91, 1.41, 4.51], "Al18": [7.41, 5.04, 7.98], "Al19": [2.12, 4.31, 3.84], "Al20": [-0.01, 2.29, 3.28], "Al21": [10.33, 1.39, 9.77], "Al22": [5.8, 7.03, 6.64], "Al23": [6.03, 1.78, 0.34], "Al24": [1.86, 9.56, 5.66], "Al25": [9.73, 3.55, 8.34], "Al26": [4.44, 5.4, 8.62], "Al27": [6.27, 4.8, 10.29], "Al28": [8.94, 8.24, 2.96], "Al29": [2.64, 1.92, 9.81], "Al30": [7.32, 9.58, 5.58], "Al31": [3.19, 8.3, 8.06], "Al32": [1.85, 4.06, 8.41], "Al33": [8.57, 0.94, 3.85], "Al34": [0.53, 4.23, 0.77], "Al35": [9.81, 0.95, 6.47], "Al36": [3.13, 6.24, 6.01], "Al37": [1.28, 0.94, 7.89], "Al38": [5.68, 10.45, 3.06], "Al39": [5.76, 1.91, 4.73], "Al40": [8.4, 3.54, 5.39], "Al41": [3.64, 7.24, 0.07], "Al42": [3.62, 3.23, 6.63], "Al43": [4.62, 9.96, 0.2], "Al44": [8.93, 6.2, 0.75], "Al45": [4.25, 5.97, 2.02], "Al46": [0.58, 10.03, 2.76], "Al47": [4.13, 0.78, 7.37], "Al48": [8.62, 3.26, 1.11], "Al49": [0.91, 7.22, 1.64], "Al50": [5.06, 4.71, 4.13], "Al51": [3.23, 1.11, 2.06], "Al52": [6.83, 8.67, 0.51], "Al53": [8.11, 7.39, 8.66], "Al54": [8.48, 0.32, 1.46], "N55": [9.85, 3.17, 10.23], "N56": [0.58, 10.27, 6.71], "N57": [6.72, 3.4, 0.99], "N58": [0.59, 3.99, 2.74], "N59": [9.0, 1.91, 2.27], "N60": [4.45, 5.41, 0.15], "N61": [7.79, 5.81, 9.69], "N62": [6.46, 10.6, 1.27], "N63": [7.19, 8.9, 9.14], "N64": [4.9, 6.19, 5.27], "N65": [6.61, 1.32, 9.07], "N66": [4.46, 1.24, 3.45], "N67": [10.4, 7.02, 3.04], "N68": [0.54, 9.0, 1.15], "N69": [2.75, 3.11, 5.08], "N70": [5.2, 2.13, 6.54], "N71": [2.11, 7.81, 9.44], "N72": [4.82, 8.82, 3.64], "N73": [5.82, 8.92, 6.45], "N74": [8.43, 8.01, 1.15], "N75": [1.66, 8.97, 3.89], "N76": [5.11, 8.23, 0.43], "N77": [7.69, 7.96, 4.39], "N78": [6.9, 0.4, 4.43], "N79": [9.37, 5.09, 5.05], "N80": [5.91, 5.89, 2.78], "N81": [3.18, 10.01, 1.32], "N82": [4.1, 2.0, 0.57], "N83": [2.02, 3.67, 10.25], "N84": [10.42, 1.91, 7.93], "N85": [4.74, 7.16, 8.19], "N86": [9.12, 0.07, 10.19], "N87": [3.3, 0.11, 5.81], "N88": [2.81, 7.11, 1.82], "N89": [0.28, 5.02, 7.99], "N90": [6.64, 3.56, 4.31], "N91": [1.51, 1.14, 3.07], "N92": [8.14, 3.51, 7.27], "N93": [2.87, 8.1, 6.28], "N94": [10.35, 7.49, 5.97], "N95": [7.57, 6.6, 7.03], "N96": [9.39, 10.05, 2.99], "N97": [3.17, 4.89, 7.42], "N98": [8.66, 4.9, 2.04], "N99": [3.66, 4.38, 2.74], "N100": [1.35, 0.59, 9.76], "N101": [5.85, 4.27, 8.54], "N102": [9.58, 2.03, 4.94], "N103": [4.12, 9.98, 8.68], "N104": [2.76, 2.12, 7.95], "N105": [9.89, 8.01, 8.79], "N106": [0.11, 6.04, 0.43], "N107": [8.57, 10.18, 6.89], "N108": [1.65, 5.79, 4.98], "K109": [1.8, 5.94, 7.72]}}, "gap_in_hse06_ev": 3.42, "gap_in_r2scan_ev": 2.65, "levels": [{"charges": "+1/0", "above_valence_edge_in_hse06_ev": 2.53, "below_conduction_edge_in_hse06_ev": 0.89, "above_valence_edge_in_r2scan_ev": 1.87, "notes_on_hse06": ["Here a carrier lies mainly on the film's atoms beyond the defect's first neighbours at charge 0, in a trap that the film has anyway or that the defect made."]}], "states_in_hse06": [{"charge": "+1", "unpaired_electrons": 0, "lowest_of_the_charges_tried_at_fermi_levels": "below 2.53 eV", "formation_energy_in_r2scan_ev": 2.64, "correction_included_in_hse06_ev": 0.31, "bonds_of_the_added_K": "N at 2.43, N at 2.45, N at 2.69, N at 2.77, N at 2.78, N at 2.83, N at 2.89 Å", "unpaired_electrons_tried_in_either_method": [0], "starts": {"HSE06": 1, "r²SCAN": 7}, "largest_force_ev_per_angstrom": 0.019, "relaxed_positions_of_atoms_that_moved_over_0.15_angstrom": {"Al1": [0.54, 4.34, 5.77], "Al2": [9.55, 9.07, 0.11], "Al3": [0.72, 7.31, 4.59], "Al4": [8.79, 6.73, 5.53], "Al9": [1.92, 9.69, 0.12], "Al15": [0.56, 7.49, 9.92], "Al17": [2.74, 1.36, 4.54], "Al25": [9.67, 3.3, 8.24], "Al32": [1.86, 3.91, 8.41], "Al37": [1.15, 0.9, 7.96], "Al42": [3.44, 3.2, 6.57], "Al49": [0.96, 7.15, 1.88], "Al54": [8.35, 0.38, 1.54], "N68": [0.53, 8.86, 1.03], "N69": [2.22, 3.07, 5.15], "N70": [5.06, 2.2, 6.48], "N71": [2.26, 8.02, 9.51], "N79": [9.48, 4.96, 5.0], "N84": [10.14, 1.57, 8.07], "N86": [9.0, 0.15, 10.31], "N89": [0.32, 4.21, 7.55], "N94": [10.25, 7.77, 5.85], "N105": [9.89, 8.16, 8.86], "K109": [0.89, 6.57, 7.56]}}, {"charge": "0", "unpaired_electrons": 1, "carriers": "some trapped elsewhere in the film", "lowest_of_the_charges_tried_at_fermi_levels": "above 2.53 eV", "formation_energy_in_r2scan_ev": 4.51, "bonds_of_the_added_K": "N at 2.42, N at 2.46, N at 2.71, N at 2.76, N at 2.80, N at 2.80, N at 2.90 Å", "atoms_with_most_spin": [{"atom": "Al50", "spin": 0.32, "from_the_added_atom_angstrom": 5.6, "bonds": "N at 1.88, N at 1.95, N at 1.99, N at 2.30 Å"}, {"atom": "Al42", "spin": 0.2, "from_the_added_atom_angstrom": 4.3, "bonds": "N at 1.92, N at 1.93, N at 1.94, N at 2.13 Å"}], "unpaired_electrons_tried_in_either_method": [1], "starts": {"HSE06": 2, "r²SCAN": 11}, "largest_force_ev_per_angstrom": 0.015, "relaxed_positions_of_atoms_that_moved_over_0.15_angstrom": {"Al1": [0.57, 4.3, 5.75], "Al2": [9.57, 9.06, 0.11], "Al3": [0.74, 7.29, 4.58], "Al4": [8.8, 6.72, 5.53], "Al15": [0.59, 7.47, 9.91], "Al17": [2.71, 1.35, 4.53], "Al19": [2.17, 4.26, 3.69], "Al25": [9.68, 3.3, 8.24], "Al32": [1.91, 3.85, 8.33], "Al42": [3.55, 3.29, 6.39], "Al49": [0.98, 7.14, 1.89], "Al50": [5.16, 4.71, 4.32], "N64": [5.01, 6.31, 5.3], "N68": [0.54, 8.84, 1.03], "N69": [2.1, 3.02, 5.14], "N71": [2.28, 8.0, 9.52], "N79": [9.5, 4.95, 5.0], "N84": [10.15, 1.57, 8.07], "N86": [9.03, 0.14, 10.31], "N89": [0.34, 4.19, 7.54], "N94": [10.27, 7.76, 5.84], "N99": [3.65, 4.23, 2.65], "N105": [9.91, 8.15, 8.86], "K109": [0.92, 6.54, 7.56]}}]}